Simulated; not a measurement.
{"formula": "LaYRu4", "space_group": "R3m", "property": "Bader charges", "method": {"name": "r²SCAN, with Bader's analysis of the density", "program": "our DFT code", "known_error": "In our tests on over 100 crystals, our DFT code's and VASP's mean charges of an element differed by 0.01 e in the median, and by about 0.3 e at most, in perchlorates, where our DFT code's match a calculation with all the electrons."}, "notes": ["A Bader charge is not an oxidation state: in a salt it's usually smaller, and in an alloy it also counts how the atoms share the space.", "Our own script averages the atoms' charges, and gives any maximum of the density on a bond between two like atoms of a non-metal or metalloid to those atoms.", "Electrons between the atoms, as in an electride, count as an atom's unless the density has a maximum there."], "caution": "The crystal's structure or ground state is in some doubt; see the notes after the results.", "structure": {"cell": {"a": 5.398, "c": 13.108}, "sites": [["La", "3a", 0, 0, 0], ["Y", "3a", 0, 0, 0.2511], ["Ru", "3a", 0, 0, 0.638], ["Ru", "9b", 0.1611, 0.8389, 0.4612]], "relaxed_in": "r²SCAN", "starting_structure": "a calculated one from the Alexandria database"}, "values": {"mean_charges_e": {"La": 1.27, "Y": 1.63, "Ru": -0.73}, "mean_basin_volumes_Å3": {"La": 19.4, "Y": 14.5, "Ru": 19.1}}, "ground_state": {"method": "r²SCAN", "program": "our DFT code", "energy_above_hull_meV_per_atom": 77, "magnetic_order": "antiferromagnetic", "kind_of_order_is_decided_in_this_method": false}, "notes_on_the_results": {"notes": ["The remaining notes are on the crystal's structure and ground state.", "The crystal's relaxation began in space group F-43m with 6 atoms in the primitive cell, and didn't keep that symmetry.", "The magnetic order is undecided, since the lowest states are too close to rank with confidence. DFT often gives a metal weak moments that the real one lacks, so this one's may not be real."]}, "run_times": {"this_property": ["Our DFT code, r²SCAN single point with Bader charges (12 atoms, 512 k-points, spin-polarised): 55 s on 16 vCPUs (AMD EPYC)."]}}